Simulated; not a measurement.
{"formula": "BaSnO3", "space_group": "Pm-3m", "property": "spin–orbit splittings at the band edges", "method": {"name": "r²SCAN with spin–orbit coupling", "program": "dft", "known_error": "In our tests on 11 semiconductors with no atom heavier than tellurium, r²SCAN's split-off energies were typically 5% under the measured ones (in Carrier and Wei, arXiv:cond-mat/0403409), while its gaps are usually too narrow, and its spin splittings have had only one test against measurement (Sakano et al., arXiv:1205.3005)."}, "notes": ["The bands, and so the gap, were made self-consistent with spin–orbit coupling, with no atom moved.", "The crystal has an inversion, which with time reversal keeps every level twofold, so no band's spins are split.", "The remaining notes are on the crystal's structure and ground state.", "The gap of an oxide of Zn, Cd, In or tetravalent Sn in r²SCAN is often half the real one."], "values": {"r²SCAN_gap_without_the_coupling_eV": 1.57, "r²SCAN_gap_with_the_coupling_eV": 1.57, "valence_top_at": "R", "conduction_bottom_at": "Γ", "valence_split_off_energy_eV": 0.018, "valence_spin_splitting_meV": 0, "valence_spin_splitting_coefficient_α_eV_Å": 0, "conduction_spin_splitting_meV": 0, "conduction_spin_splitting_coefficient_α_eV_Å": 0}, "measured": ["The measured band gap is 3.17 eV, an indirect gap, at 5 K, by optical absorption, on a single crystal, taken here to be of the form with space group Pm-3m (Galazka et al., Journal of Physics: Condensed Matter, 2017).", "A measured gap includes the effects of vibrations and of spin–orbit coupling, which usually narrow it, and an optical one is lower again by the exciton's binding. Where the gap is indirect, a value that isn't said to be direct or indirect may be the lowest direct gap.", "Measured: band gap 3.1 eV (perovskite).", "Measured: band gap 3.0 eV (cubic perovskite, indirect, approximate)."], "structure": {"cell": {"a": 4.131}, "sites": [["Ba", "1a", 0, 0, 0], ["Sn", "1b", 0.5, 0.5, 0.5], ["O", "3c", 0, 0.5, 0.5]], "relaxed_in": "r²SCAN", "starting_structure": "a calculated one from the Open Quantum Materials Database"}, "ground_state": {"method": "r²SCAN", "program": "dft", "energy_above_hull_meV_per_atom": 0, "magnetic_order": "none"}, "notes_on_the_results": {"notes": ["Without the coupling, the valence edge at R is a threefold level. With it, the edge there is fourfold, counting spins, and a twofold level lies 18 meV lower, which is the split-off energy.", "Without the coupling, the conduction edge isn't a threefold level that lies clear of the other bands, so it gets no split-off energy.", "The remaining notes are on the crystal's structure and ground state.", "The crystal's relaxation began in space group Imma with 10 atoms in the primitive cell, and ended within 0.03 Å of the higher symmetry of space group Pm-3m."]}, "run_times": {"this_property": ["r²SCAN+SOC single point with band energies (5 atoms, 128 k-points, with a search for the band edges over many further k-points): 9 s on 4 vCPUs (AMD EPYC)."]}}